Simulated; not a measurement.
{"formula": "CsAuNpTe3", "space_group": "Cmcm", "property": "effective masses", "method": {"name": "r²SCAN+rVV10 without spin–orbit coupling or phonons, as the bare bands' conductivity masses, averaged over each edge's carriers at 300 K", "program": "The DFT code and BoltzTraP2 26.3.1", "known_error": "We have no test on magnets or on bands as narrow as its electrons', whose masses depend strongly on the functional, and whose real carriers often hop as small polarons."}, "notes": ["A carrier's mass is the harmonic mean over directions.", "The distance to the next band is the least at one k-point, among the states within 0.1 eV of the edge.", "The masses are averaged over magnetic domains.", "The moments are held in their order, which a real crystal may have lost at 300 K. Another order, even of nearly the same energy, can halve or double a heavy mass.", "Values are capped at 50 mₑ. A heavier mass is only rough, and the interpolation's noise can make it far too light.", "In reality an actinide's 5f bands are much changed by spin–orbit coupling and by correlation, which are left out, so the figures for any edge that is made of them are only a rough guide.", "The remaining notes are on the crystal's structure and ground state.", "A partly filled 5f shell has several states in r²SCAN, and a calculation can end in one that is up to 0.1 eV per atom above the lowest, with another gap and another ranking of the magnetic orders.", "The ground state's moments on neptunium are the spins alone, without the orbital moments that spin–orbit coupling brings. The real moments on neptunium, and their order, may be quite different, or they may vanish.", "With moments on an open 5f shell, the gap in r²SCAN+rVV10 was typically one to two thirds of HSE06's in our tests, both without spin–orbit coupling, which may narrow them.", "r²SCAN+rVV10 can choose the wrong magnetic order, or give one to a crystal that really has none."], "caution": "Some of these results are doubtful; see the notes after them.", "values": {"electron_mass_mₑ": 4.7, "electron_masses_by_direction_mₑ": {"along a": 2.7, "along c": 5.6, "along b": 11}, "electron_density_of_states_mass_mₑ": 7.1, "effective_density_of_conduction_states_at_300_K_per_cm3": 4.7e+20, "distance_to_the_next_conduction_band_of_its_spin_eV": 0.0, "hole_mass_mₑ": 1.2, "hole_masses_by_direction_mₑ": {"along a": 0.5, "along c": 2.6, "along b": "over 50"}, "hole_density_of_states_mass_mₑ": 3.2, "effective_density_of_valence_states_at_300_K_per_cm3": 1.5e+20, "distance_to_the_next_valence_band_of_its_spin_eV": 0.03}, "structure": {"cell": {"a": 4.411, "b": 16.692, "c": 11.406}, "sites": [["Cs", "4c", 0, 0.2502, 0.25], ["Au", "4c", 0, 0.5385, 0.25], ["Np", "4a", 0, 0, 0], ["Te", "4c", 0, 0.9362, 0.25], ["Te", "8f", 0, 0.3747, 0.5464]], "relaxed_in": "r²SCAN+rVV10", "starting_structure": "a calculated one from the Open Quantum Materials Database"}, "ground_state": {"method": "r²SCAN+rVV10", "program": "dft", "energy_above_hull_meV_per_atom": 0, "magnetic_order": "antiferromagnetic", "kind_of_order_is_decided_in_this_method": false}, "notes_on_the_results": {"notes": ["Holes: 0.50 mₑ along a, 2.63 along c and 150 along b, with a harmonic mean of 1.25. Their density-of-states mass, with all bands and valleys, is 3.22 mₑ. At the edge's own wavevector, the next band of its spin lies 0.26 eV lower. Among the states within 0.1 eV of the edge, that vertical distance falls to about 0.03 eV.", "The gap of these bands, 0.63 eV, is well under HSE06's, 1.06, so their edges may be other states than the real ones, or have other shapes.", "The magnetic cell is twice as large as the crystal's primitive cell. That folds the bands, so the next band can be the same one, brought from another wavevector.", "The remaining notes are on the crystal's structure and ground state.", "The magnetic order is undecided, since the states that were compared may fill their orbitals differently.", "In rougher runs, whose k-points may differ, another magnetic order lies only 1.3 meV per Np above the one that is given, and has a gap in r²SCAN+rVV10 that is about 0.3 eV narrower.", "An earlier run with moments ended about 21 meV per atom below the ground state that is given, in a state of the electrons that the final runs didn't find again. So the crystal's energy is probably too high by about that, and the differences between its magnetic orders are in doubt.", "The ground state's band edges weren't searched for again with spin–orbit coupling, so its gap with that may be too wide."]}, "run_times": {"this_property": ["r²SCAN+rVV10 single point with band energies, 7 runs (24 atoms, 60 k-points, spin-polarised): from 3.1 min (bands at 2 k-points) to 16 min (bands at 257 k-points) on 16 vCPUs, summing to 61 min.", "BoltzTraP2, band interpolation and Boltzmann transport (24 atoms, 26 bands, 670 irreducible k-points): 16 s on 4 vCPUs (AMD EPYC).", "Together these used 16 vCPU-hours."]}}